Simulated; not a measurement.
{"formula": "Mg4Rh7As6", "space_group": "Im-3m", "property": "optical response and colour of a metal", "method": {"name": "r²SCAN", "program": "dft", "known_error": "In our tests on 21 metals, its reflectance near 633 nm missed the measured one by 4 percentage points in the median, but by 19 to 28 in copper, TiN and AuAl₂, and in an earlier test by 38 in VN."}, "notes": ["The spectrum is that of independent particles, without local fields or spin–orbit coupling. The free electrons' damping isn't calculated, but taken as 0.1 eV. The transitions between bands are smeared by 0.1 eV, and their lifetimes, which would smooth peaks and dips, are left out.", "A reflectance is a flat surface's at normal incidence, and the colour is that of its mirror reflection in daylight. They and ε are means over polarisations. The film is free-standing and has that mean ε, and the sunlight is AM1.5G. The sphere is far smaller than the wavelength, and a value for a range is a mean over photon energy. The dip is the lowest clear local minimum from 390 to 750 nm, and its place is only rough.", "The lowest plasmon is taken as the first energy at which ε₁ rises through zero with an ε₂ under 2, or under 5 if that zero is sharp. The strongest peak of energy loss can lie far higher. Over 8 eV ε₁ often grazes zero, so the plasmon can be many eV wide, and another zero could have counted. Its energy hasn't been tested against measurement."], "structure": {"cell": {"a": 8.085}, "sites": [["Mg", "8c", 0.25, 0.25, 0.25], ["Rh", "2a", 0, 0, 0], ["Rh", "12d", 0.25, 0, 0.5], ["As", "12e", 0.3148, 0, 0]], "relaxed_in": "r²SCAN", "starting_structure": "a measured one from the Crystallography Open Database"}, "values": {"unscreened_plasma_energy_of_free_electrons_eV": 2.57, "lowest_plasmon_eV": 18.96, "interband_onset_eV": null, "reflectance_percent": {"450 nm": 52, "550 nm": 47, "633 nm": 59, "650 nm": 59}, "permittivity_at_633_nm": {"ε1": -0.84, "ε2": 27}, "dip_in_reflectance": {"wavelength_nm": 530, "reflectance_percent": 47}, "interband_ε2": {"0.5 eV": 43, "0.75 eV": 36, "1 eV": 17, "1.25 eV": 14, "1.5 eV": 22, "2 eV": 24, "3 eV": 15, "5 eV": 6.8}, "plasmonic_quality_−ε1/ε2_at_633_nm": 0.03, "colour_CIELAB": {"L*": 77, "a*": 7, "b*": -2, "C*": 7}, "sunlight_absorbed_by_an_opaque_piece_percent": 47, "daylight_through_a_10_nm_film_percent": 24, "absorption_of_a_small_sphere_in_water_um2_per_um3": {"400 to 700 nm": 14, "700 to 1350 nm": 4.7}, "mean_interband_ε2_from_800_to_2500_nm": 24}, "ground_state": {"method": "r²SCAN", "program": "dft", "energy_above_hull_meV_per_atom": 0, "magnetic_order": "none"}, "notes_on_the_results": {"notes": ["The DFT code found the electrons' ground state again for the spectrum, with its own PAW datasets, at the structure that an earlier build had relaxed. The spectrum's ε₁ includes, at each photon energy, the part from the empty bands above those that are summed, and from the atoms' cores where their datasets allow that.", "The mean ε₁ first rises through zero at 1.00 eV, but with an ε₂ of 18 that is too damped to count as a plasmon. The lowest zero that is sharp, or has little loss, is the plasmon at 18.96 eV.", "Up to 8 eV, the mean ε₂ of the transitions between bands has local peaks of 30 at 1.8 eV and 8.6 at 5.6 eV. It is already over 1 at 0.3 eV, the lowest energy that is looked at, so no onset is given. A clear window, in which it stays under 1 just above the plasmon, is looked for only where the plasmon lies under 5 eV.", "Between 0.5 and 5 eV, a small sphere of it in water absorbs with its most prominent peak at 4.12 eV, where its cross-section for each volume is 57 μm² per μm³ and ε is −0.37 + 6.1i. The sphere's plasmon needs ε₁ near −3.5 and a small ε₂.", "ε₁ only grazes zero at the plasmon of 18.96 eV, so a small change in ε₁ would remove that crossing. At energies just above the plasmon it stays under 0.03, and it turns negative again at 19.25 eV. Its widest positive stretch after that is from 19.35 eV to the spectrum's end, at 24.00 eV."]}, "run_times": {"this_property": ["r²SCAN single point with independent-particle optics (17 atoms, 6×6×6 k-mesh, 115 empty bands, k·p interpolation between the k-points): 70 s on 16 vCPUs (Intel Xeon)."]}}